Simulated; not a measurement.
{"formula": "C18H12Cl4", "space_group": "P2_1/c", "property": "Bader charges", "method": {"name": "r²SCAN+rVV10, with Bader's analysis of the density", "program": "our DFT code", "known_error": "In our tests on over 100 crystals, our DFT code's and VASP's mean charges of an element differed by 0.01 e in the median, and by about 0.3 e at most, in perchlorates, where our DFT code's match a calculation with all the electrons."}, "notes": ["Sites are numbered by element in the order of the structure's list, and are given only where an element's atoms differ by 0.05 e or more.", "A Bader charge is not an oxidation state: in a salt it's usually smaller, and in an alloy it also counts how the atoms share the space.", "Our own script averages the atoms' charges, and gives any maximum of the density on a bond between two like atoms of a non-metal or metalloid to those atoms."], "caution": "The crystal's structure or ground state is in some doubt; see the notes after the results.", "values": {"mean_charges_e": {"C": 0.01, "H": 0.07, "Cl": -0.25}, "charges_of_unlike_sites_e": {"C1": -0.04, "C2": -0.03, "C3": -0.03, "C4": 0.05, "C5": 0.04, "C6": 0.06, "C7": 0.02, "C8": 0.05, "C9": -0.02}, "mean_basin_volumes_Å3": {"C": 10.5, "H": 6.4, "Cl": 29.0}}, "structure": {"cell": {"a": 3.82, "b": 13.548, "c": 14.739, "beta": 90.68}, "sites": [["C", "4e", 0.0093, 0.0394, 0.4714], ["C", "4e", 0.1368, 0.6245, 0.1697], ["C", "4e", 0.1683, 0.5453, 0.114], ["C", "4e", 0.266, 0.7252, 0.3075], ["C", "4e", 0.2885, 0.6357, 0.2593], ["C", "4e", 0.393, 0.7363, 0.3954], ["C", "4e", 0.4107, 0.0666, 0.1077], ["C", "4e", 0.4451, 0.1564, 0.063], ["C", "4e", 0.4548, 0.5574, 0.3053], ["H", "4e", -0.0241, 0.6851, 0.1457], ["H", "4e", 0.1723, 0.102, 0.4909], ["H", "4e", 0.2809, 0.005, 0.0748], ["H", "4e", 0.3316, 0.0172, 0.6333], ["H", "4e", 0.3647, 0.6941, 0.9306], ["H", "4e", 0.4778, 0.0133, 0.7716], ["Cl", "4e", 0.0782, 0.671, 0.7574], ["Cl", "4e", 0.2838, 0.1691, 0.9534]], "relaxed_in": "r²SCAN+rVV10", "starting_structure": "a measured one from the Crystallography Open Database"}, "ground_state": {"method": "r²SCAN+rVV10", "program": "our DFT code", "energy_above_hull_meV_per_atom": 200, "magnetic_order": "none"}, "notes_on_the_results": {"notes": ["The remaining notes are on the crystal's structure and ground state.", "Its volume ends 7% smaller than in the measured structure from which it began. The calculation leaves out thermal and zero-point expansion.", "In our tests on crystals of molecules, so narrow a gap in r²SCAN+rVV10 was typically 25 to 40% narrower than HSE06's, which may itself be too narrow."]}, "run_times": {"this_property": ["Our DFT code, r²SCAN+rVV10 single point with Bader charges (68 atoms, 56 k-points): 32 s on 16 vCPUs (AMD EPYC)."]}}